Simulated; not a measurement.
{"formula": "Na2Ce2Cl7", "space_group": "Imm2", "property": "magnetic ground state among collinear orders", "method": {"name": "r²SCAN+U (U = 1 eV on Ce)", "program": "dft", "known_error": "On oxides and halides of Ce and uranium we have tested it on only two measured magnets, which are too few to give its error."}, "notes": ["The moments are spins alone, and a site's is that within a sphere whose radius is about 0.4 of its atom's shortest bond.", "A label such as Ce1 counts that element's sites, in the structure's order.", "In our tests on UO₂, CeO₂ and CeF₃, the gap in r²SCAN+U was about 1 to 3 eV too narrow (against the measured gaps in Chen and Kaltsoyannis, J. Phys. Chem. C 126, 11426, 2022; Lukens et al., Chemical Science, 2023; and Itoh et al., Journal of Luminescence, 2009)."], "caution": "Some of these results are doubtful; see the notes after them.", "values": {"magnetic_order": "ferromagnetic", "kind_of_order_is_decided_in_this_method": false, "net_moment_μB_per_formula_unit": 3.0, "magnetisation_T": 0.13, "site_moments_μB": {"Ce1": 1.21, "Ce2": 1.24}}, "structure": {"cell": {"a": 4.15, "b": 14.96, "c": 8.819}, "sites": [["Na", "4d", 0, 0.2386, 0], ["Ce", "2a", 0, 0, 0.2728], ["Ce", "2b", 0, 0.5, 0.2045], ["Cl", "2a", 0, 0, 0.9344], ["Cl", "4d", 0, 0.1085, 0.5387], ["Cl", "4d", 0, 0.3175, 0.312], ["Cl", "4d", 0, 0.3746, 0.7059]], "relaxed_in": "r²SCAN+U (U = 1 eV on Ce)", "starting_structure": "a calculated one from the Alexandria database"}, "ground_state": {"method": "r²SCAN+U", "program": "dft", "energy_above_hull_meV_per_atom": 66}, "notes_on_the_results": {"notes": ["By their coarse meshes of k-points, the list's energies can be several meV off.", "The magnetic order is undecided, since the lowest states are too close to rank with confidence. One of them has opposed spins and no net moment, and the values are for another.", "This is the lowest state found from 15 collinear starts. The list's distances and energies, per Ce, are from rougher runs with fewer k-points, on the structure relaxed from parallel spins. With the two compared states relaxed and with the full k-points, the best other state lies within 0.1 meV per Ce of it. The list leaves out further states, from +19.9 up.", "An order of the f orbitals shifts atoms by up to 0.04 Å, which is averaged out in the structure that is given. Before that averaging, Ce2 has 8 Cl at 2.88 to 3.04 Å.", "The electrons with a U may settle in several states, and this is the lowest that a search found in this cell. The orbitals with a U have less symmetry than the starting structure, and the atoms were free to follow. The moment on Ce is the spin alone, without the orbital moment, which opposes the spin and is usually larger. A run that starts from free atoms' orbitals, with high parallel spins, ends instead in a metal. That lies 15 meV per atom above the lowest state that a search of the orbitals finds, with both on a starting guess that a learned potential had relaxed and DFT hadn't."]}}